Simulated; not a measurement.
{"formula": "Ba2EuCu3O7", "space_group": "Pmmm", "property": "orbital make-up of the electronic states", "method": {"name": "r²SCAN, with Löwdin's projections of the states", "program": "our DFT code", "known_error": "In our tests on 61 crystals, our DFT code and VASP agreed within 0.05 eV on a centre and 1 point on a share nine times in ten, but another choice of orbitals often changes a share by 10 to 60% of itself, and typically moves a centre by 0.1 eV, or by 0.3 for an early metal's d and 0.7 for a metal's p."}, "notes": ["Our DFT code projects the states on free atoms' orbitals, made orthogonal by Löwdin's method, and our own script averages over energy, so counts and shares are approximate.", "A shell's centre is the mean energy of the middle 80% of its filled states, over all its element's atoms, and its marks are the means around their 10% and 90% points. Its count includes its share of the bonds, so a formally empty shell has one too.", "What a shell has below the lowest energy that is counted, as in the 2s bands of N, O and F, is left out, so its count can be short.", "Energies are from the Fermi level, and states are counted down to −12 eV, or −17 for Ba 5p. A shell may have gaps between its marks, so its centre is a mean and needn't be a level. Weight in a distant band can pull a mark far out, and the centre too.", "Densities of states are of both spins, and are converged to about 5%, except beside narrow peaks and in dips. Those at the Fermi level are averaged over about 0.1 eV, so beside a steep edge they take in its tail.", "The rest of the states lies in shells that aren't named, such as most elements' outer s, or in no orbital, as between the atoms. Most metals' empty p shells aren't projected on, so their neighbours' counts and shares take in part of that weight.", "The empty d shell of Ba is projected on for the shares, and not for the counts.", "The d shells of Ba and Eu are wide enough to take in part of the neighbours' states, so their weight in the filled states and at the Fermi level can be too high.", "These states are calculated without spin–orbit coupling, which would split Ba 5p and Eu 4f.", "The remaining notes are on the crystal's structure and ground state.", "r²SCAN puts Eu's filled 4f levels too high, which narrows the gap of a compound of divalent Eu or closes it, and its volume can be 5% too small. It also binds trivalent Eu too weakly, by about 0.6 eV for each Eu atom beyond its usual error, in our test against measurement. r²SCAN binds monovalent Cu in oxides too weakly against divalent Cu and the metal, by about 0.1 eV for each Cu atom in our test against measurement. So it makes Cu₂O unstable against CuO and Cu, though the real one is stable.", "Without a U, r²SCAN can turn an insulating oxide or halide with moments into a metal.", "r²SCAN can give a metal moments that are too large, or that the real one lacks, and can choose the wrong order."], "caution": "The crystal's structure or ground state is in some doubt; see the notes after the results.", "values": {"filled_shells": {"Ba 5p": {"electrons_per_atom": 5.9, "centre_eV": -10.85, "lower_mark_eV": -11.2, "upper_mark_eV": -9.5}, "Eu 5d": {"electrons_per_atom": 1.2, "centre_eV": -3.59, "lower_mark_eV": -5.9, "upper_mark_eV": -1.5}, "Eu 4f": {"electrons_per_atom": 6.3, "centre_eV": -1.19, "lower_mark_eV": -1.8, "upper_mark_eV": -0.5}, "Cu 3d": {"electrons_per_atom": 9.2, "centre_eV": -2.75, "lower_mark_eV": -4.8, "upper_mark_eV": -0.9}, "O 2p": {"electrons_per_atom": 5.1, "centre_eV": -2.62, "lower_mark_eV": -5.2, "upper_mark_eV": -0.6}}, "states_at_the_fermi_level_per_eV_per_atom": 0.23, "mean_states_per_eV_per_atom_in_ranges_from_the_fermi_level": {"−1.5 to 0 eV": 1.21, "−0.3 to 0 eV": 0.52, "0 to 0.3 eV": 0.12, "0 to 1.5 eV": 0.18}, "shares_at_the_fermi_level_percent": {"O 2p": 53, "Cu 3d": 33, "Eu 4f": 6, "Ba 5d": 1, "the rest": 7}, "states_at_the_fermi_level_per_eV_per_atom_of_its_element": {"Ba 5d": 0.014, "Eu 5d": 0.01, "Eu 4f": 0.18, "Cu 3d": 0.32, "O 2p": 0.22}}, "structure": {"cell": {"a": 3.841, "b": 3.882, "c": 11.678}, "sites": [["Ba", "2q", 0, 0, 0.319], ["Eu", "1a", 0, 0, 0], ["Cu", "1h", 0.5, 0.5, 0.5], ["Cu", "2t", 0.5, 0.5, 0.1484], ["O", "1d", 0.5, 0, 0.5], ["O", "2r", 0, 0.5, 0.1269], ["O", "2s", 0.5, 0, 0.1265], ["O", "2t", 0.5, 0.5, 0.3419]], "relaxed_in": "r²SCAN", "starting_structure": "a calculated one from the Materials Project"}, "ground_state": {"method": "r²SCAN", "program": "our DFT code", "energy_above_hull_meV_per_atom": 1, "magnetic_order": "antiferromagnetic"}, "notes_on_the_results": {"notes": ["Within 1.5 eV of the Fermi level the density of states, per eV and atom and averaged over about 0.1 eV, is highest (1.95) at the lower end of that range. Within 1.5 eV of the Fermi level it is lowest (0.084) at +0.25 eV.", "The remaining notes are on the crystal's structure and ground state.", "Its Eu has a moment of about 6 μB, which marks it as trivalent, or nearly so. The real trivalent ion has no moment in its ground state, since its orbital moment, which is left out here, cancels its spin. r²SCAN also puts its one empty majority-spin 4f level at or just above the Fermi level, which closes any real gap or makes it far too narrow."]}, "run_times": {"this_property": ["Our DFT code, r²SCAN single point with density of states, 2 runs (26 atoms, 7×7×7 k-mesh, 13×13×13 k-mesh for the density of states, spin-polarised): 5.2 to 5.5 min each on 16 vCPUs (AMD EPYC).", "Of these, the runs added for the analysis of the shells (methods run: r²SCAN) used 82 vCPU-minutes.", "Of these, the runs added for the analysis of the Fermi level (methods run: r²SCAN) used 88 vCPU-minutes.", "A calculation may also rest on runs that weren't added for it."]}}